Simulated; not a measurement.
{"formula": "La3O4Br", "space_group": "Cmcm", "property": "refractive index and optical absorption", "method": {"name": "r²SCAN by independent particles, moved to HSE06's gap, without excitons, local fields, phonons or spin–orbit coupling", "program": "dft", "known_error": "In our tests on 54 crystals with direct gaps over 1.2 eV, it missed the refractive index measured below the gap by 3% on average, while Abbe numbers were about a quarter too high, and absorption near the edge was often only half the measured."}, "notes": ["r²SCAN misplaces the f levels of La, so the transitions from or to them are unreliable.", "The remaining notes are on the crystal's structure and ground state.", "The gap in r²SCAN is typically 20 to 30% too narrow, by our tests."], "values": {"refractive_index_at_long_wavelengths": 1.93, "electronic_permittivity": 3.74, "refractive_index_at_589_nm": 1.97, "birefringence_at_long_wavelengths": 0.004, "birefringence_at_589_nm": 0.005, "abbe_number": 37, "onset_of_direct_absorption_at_1_per_μm_eV": 5.77, "onset_above_band_gap_eV": 0.47, "onset_of_direct_absorption_at_10_per_μm_eV": 6.19, "direct_absorption_at_589_nm_per_μm": 0, "efficiency_of_an_ideal_solar_cell_0.5_μm_thick_by_direct_absorption_percent": 0.0}, "structure": {"cell": {"a": 4.271, "b": 12.585, "c": 12.399}, "sites": [["La", "4c", 0, 0.3796, 0.25], ["La", "8f", 0, 0.321, 0.6013], ["O", "4c", 0, 0.5634, 0.25], ["O", "4c", 0, 0.7995, 0.25], ["O", "8f", 0, 0.2674, 0.0899], ["Br", "4a", 0, 0, 0]], "relaxed_in": "r²SCAN", "starting_structure": "a guess, made by putting other elements into another crystal's structure, and relaxing or resizing it with learned potentials"}, "ground_state": {"method": "r²SCAN", "program": "dft", "energy_above_hull_meV_per_atom": 0, "magnetic_order": "none"}, "notes_on_the_results": {"notes": ["Every transition is moved up by 0.91 eV, which makes the least direct gap 5.29 eV, as in HSE06. That is also its band gap.", "The transition across r²SCAN's least direct gap, at Γ, is forbidden or nearly so: its Kane energy 2|p|²/m is under 0.01 eV. The first transition at that point whose mean Kane energy is 1 eV or more lies 0.48 eV higher.", "Direct absorption that is under 1 per μm, but can still matter in a thick piece, begins at the least direct gap of 5.29 eV.", "Some polarisation reaches 1 per μm at 5.75 eV, and at 5.85 eV all of them do, a spread of 0.09 eV. By axis, it is first reached at 5.76 eV along a, 5.85 eV along b and 5.76 eV along c.", "Up to 12 eV, the mean ε₂, smoothed by 0.1 eV, has peaks of 6.0 at 7.2 eV and 6.2 at 10.0 eV.", "The onsets share the error of HSE06's gap. In our tests on crystals other than halides to which it gave 4 to 6 eV, HSE06 missed 14 measured band gaps by 0.4 eV on average, nearly always too narrow, and 28 edges of absorption by as much, either way."]}, "run_times": {"this_property": ["HSE06 single point with band energies (16 atoms, 24 k-points, bands at 3 k-points): 17 s on 16 vCPUs (Intel Xeon).", "r²SCAN single point with independent-particle optics (16 atoms, 80 k-points, 40-point k-mesh for the optics, 200 bands, k·p interpolation between the k-points): 3.1 min on 4 vCPUs (Intel Xeon).", "r²SCAN single point with independent-particle optics (16 atoms, 80 k-points, 1 k-point for the optics, 106 empty bands): 42 s on 4 vCPUs (Intel Xeon).", "Together these used 20 vCPU-minutes."]}}